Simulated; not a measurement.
{"formula": "Cu2CdSiSe2S2", "space_group": "C2", "property": "point defect", "of": {"defect": "N on Se's site"}, "method": {"name": "HSE06 supercell at one k-point, with the atoms held where r²SCAN left them after a search in PBEsol, and corrected for its size", "program": "VASP 6.6.1, with our DFT code for the band gap and the permittivities, our DFT code for the step to the valence-band top, and pydefect 0.10.1 for the correction", "known_error": "Only two deep acceptors' levels were checked, which were 0.06 and 0.13 eV deeper than measured; it binds localised holes less deeply than our study in r²SCAN, by up to 2 eV in the widest gaps. Any check of this hybrid's levels against measurement, here or in the notes, used r²SCAN's step from the supercell's highest filled level to the valence-band top. None was repeated with the hybrid's own step, which is used here. That step is calculated in our DFT code, and is taken to be the same in VASP."}, "notes": ["Charges from +1 to −1 were calculated, in a supercell of 48 atoms whose images lie 10.3 Å apart. There, at one mean-value k-point, away from Γ, VASP relaxed eight defect structures with PBEsol, and then, with r²SCAN, the best at each charge that the defect held. A relaxation stops, often at its first step in the second functional, once it is predicted to gain under 4 meV more in the first or 8 meV in the second, and that gain is counted. One that runs out of steps may have up to 50 meV left. The size correction (after Kumagai and Oba) uses a static permittivity of 9.6 to 10.7 by axis.", "Only the nearest neighbours are listed, so longer bonds may be left out.", "The remaining notes are on the crystal's structure and ground state.", "r²SCAN puts Cu's and Ag's filled d levels too high, so such a compound's gap is typically 0.6 to 1.1 eV too narrow, and can close."], "values": {"host_band_gap_eV": 1.86, "stable_charges": [0, -1], "further_charges_may_be_stable": true, "transition_levels": [{"charges": "0/-1", "above_valence_band_eV": 0.32, "below_conduction_band_eV": 1.55}]}, "structure": {"cell": {"a": 11.878, "b": 5.59, "c": 5.598, "beta": 117.18}, "sites": [["Cu", "4c", 0.2504, 0, 0.2791], ["Cd", "2a", 0, 0.4972, 0], ["Si", "2b", 0, 0.018, 0.5], ["Se", "4c", 0.1342, 0.7866, 0.8546], ["S", "4c", 0.1269, 0.2277, 0.4059]], "relaxed_in": "r²SCAN", "starting_structure": "a calculated one from the Open Quantum Materials Database"}, "ground_state": {"method": "r²SCAN", "program": "our DFT code", "energy_above_hull_meV_per_atom": 12, "magnetic_order": "none"}, "notes_on_the_results": {"notes": ["VASP then ran HSE06 on three of the defect's structures and on the perfect cell, with the atoms held. Those are the states that were stable in r²SCAN or might become so, and the hybrid hasn't tested any other charge. The valence-band top is the perfect cell's highest level, moved by HSE06's own step from its k-point to the true top, and the gap of 1.9 eV is HSE06's by our DFT code. The step from the perfect cell's highest filled level to the valence-band top is 0.23 eV, by two HSE06 runs in our DFT code on r²SCAN's structures: the perfect supercell at its one k-point, and the crystal's own cell on a k-mesh. Having only one k-point shifts that level, usually downwards through the exact exchange, and counting the step from it cancels that error.", "As the Fermi level rises through the gap, the defect's charge goes from 0 to −1. (0/−1) lies 0.32 eV above the valence-band top and 1.55 eV below the conduction-band bottom. No positive state was found to be stable in the gap (but no starting structure put a second hole into the first one's distortion).", "Counting from the valence-band top, the study from r²SCAN's energies, in the same gap, has (0/−1) at 0.45 eV. That study's energy at a charge of 0 isn't plain r²SCAN's, whose self-interaction tends to spread a carrier. The trapped hole's energy is taken from its orbital, as calculated in the same structure without that carrier.", "At a charge of −1, it has 1 Si at 1.68 Å, 2 Cu at 1.98 Å and 1 Cd at 2.23 Å, where Se had 1 Si at 2.29 Å, 2 Cu at 2.44 Å and 1 Cd at 2.65 Å, and lies 0.3 Å off the site. At a charge of 0, with one unpaired electron and 71% of the atoms' spin on two Cu and one N, it has 1 Si at 1.71 Å, 2 Cu at 1.94 Å and 1 Cd at 2.28 Å, where Se had 1 Si at 2.29 Å, 2 Cu at 2.44 Å and 1 Cd at 2.65 Å, and lies 0.3 Å off the site, and 2 Cu atoms have moved 0.7 to 0.8 Å towards the defect's site.", "With self-interaction taken out, the study in r²SCAN traps a hole 0.45 eV from the valence-band top, at a charge of 0. Methods can differ by half an eV or more on such a carrier, even on one structure."]}, "run_times": {"this_property": ["Our DFT code, r²SCAN single point (8 atoms, 60 k-points): 9 s on 4 vCPUs (Intel Xeon 6975P-C).", "Our DFT code, HSE06 single point with band energies (8 atoms, 5×5×5 k-mesh, bands at 2 k-points): 2.1 min on 16 vCPUs (AMD EPYC).", "Our DFT code, r²SCAN single point with band energies (8 atoms, 128 k-points, bands at 4 k-points): 16 s on 4 vCPUs (AMD EPYC).", "Our DFT code, r²SCAN DFPT Γ-point phonons, permittivity and Born charges with their ground state (8 atoms, 128 k-points, 363-point k-mesh for the density and further k-points of its own for the field's response): 6.0 min on 4 vCPUs (Intel Xeon 6975P-C).", "pydefect, finite-size charge corrections, 11 runs: 2 to 4 s each on 4 vCPUs, summing to 39 s.", "Our DFT code, HSE06 single point of the perfect supercell for the step to the valence-band top (48 atoms, 1 k-point): 29 s on 16 vCPUs (Intel Xeon).", "Our DFT code, HSE06 single point with band edges for the step to the valence-band top (8 atoms, 125 k-points): 99 s on 16 vCPUs (Intel Xeon).", "Its runs, timed or not, include those on the perfect crystal, and the semilocal search for the defect's structures."]}}